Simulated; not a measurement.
{"formula": "LaAl2", "space_group": "Fd-3m", "property": "surface energy and work function", "of": {"face": "(1 1 1)", "termination": "half a plane of Al, with La at 0.59 Å beneath it as cut"}, "method": {"name": "r²SCAN on a slab", "program": "our DFT code", "known_error": "In our r²SCAN tests, work functions were 0.2 eV too low on average and up to 0.7 (37 faces of 16 crystals), and five elements' mean surface energies within 21% of measurement; compounds' are untested."}, "notes": ["The surface stress is rough: in our test on one face of a metal, it went from 0.8 to 1.9 N/m with the mesh and the thickness.", "The cut leaves half of one plane on each side, and a face that ends in a whole plane can have very different values.", "The cut breaks 31.4 La–Al (3.37 Å), 10.5 Al–Al (2.88 Å) and 10.5 La–La (3.52 Å) bonds per nm², for the two new faces together.", "The slab is bare and stoichiometric. A learned potential (PET-OMat) chose its cut and starting positions, from which r²SCAN relaxed it. A reconstruction may have been missed, and no other thickness was tried."], "caution": "The crystal's structure or ground state is in some doubt; see the notes after the results.", "structure": {"origin_choice": 2, "cell": {"a": 8.134}, "sites": [["La", "8a", 0.125, 0.125, 0.125], ["Al", "16d", 0.5, 0.5, 0.5]], "relaxed_in": "r²SCAN", "starting_structure": "a calculated one from the Materials Project", "slab": {"atoms": 36, "thickness_A": 14.1, "surface_cell": {"a": 5.75, "b": 9.96, "gamma": 90.0}}}, "values": {"surface_energy_J_per_m2": 1.15, "work_function_eV": 2.67, "tensile_surface_stress_averaged_over_directions_N_per_m": 2.1, "outer_atoms_move_out_from_slab_middle_A": {"Al": -0.18}}, "ground_state": {"method": "r²SCAN", "program": "our DFT code", "energy_above_hull_meV_per_atom": 0, "magnetic_order": "none"}, "notes_on_the_results": {"notes": ["Another cut of this face gives 1.24 J/m², as the mean of its two sides.", "The remaining notes are on the crystal's structure and ground state.", "Only estimates put some other structures of this formula higher, so one may still be lower. They rest partly on a stored DFT result in VASP's r²SCAN, shifted by a fit to the scale of our DFT code's r²SCAN, and partly on a structure that a learned potential relaxed, and DFT didn't."]}, "run_times": {"this_property": ["The learned potential PET-OMat, first guess at the structure, which DFT may not use (6 atoms): 8 s on 4 vCPUs (AMD EPYC).", "The learned potential PET-OMat, screening and relaxations of candidate slabs, 4 runs (at most 112 atoms): from 33 s (1 face) to 1.9 min (7 faces) on 16 vCPUs (AMD EPYC), summing to 3.8 min.", "Our DFT code, r²SCAN relaxation in a fixed cell, 7 runs (cell with vacuum): from 17 s (18 atoms, 49 k-points, 4 steps) to 65 s (30 atoms, 35 k-points, 5 steps) on 16 vCPUs, summing to 5.2 min.", "Our DFT code, r²SCAN single point, 10 runs: from 14 s (18 atoms, 100 k-points, cell with vacuum) to 53 s (30 atoms, 70 k-points, cell with vacuum) on 16 vCPUs (AMD EPYC), summing to 5.3 min.", "Our DFT code, r²SCAN single point, 3 runs (6 atoms): from 35 s (1,400 k-points) to 78 s (1,610 k-points) on 4 vCPUs (AMD EPYC), summing to 2.6 min.", "Together these used 4.0 vCPU-hours.", "These runs were for 7 cuts of its faces together."]}}